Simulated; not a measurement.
{"formula": "NiRh2In3", "space_group": "P-3m1", "property": "plasma frequency and Fermi velocity", "method": {"name": "r²SCAN", "program": "The DFT code and BoltzTraP2 26.3.1", "known_error": "In our tests on 28 metals, its plasma frequencies missed the measured ones by 13% in the median and were mostly too high, most of all in the magnets Fe and FeSn, at 1.7 and 2.6 times the measured."}, "notes": ["BoltzTraP2 interpolated the bands from 303 irreducible k-points. The sums over the Fermi surface are at 300 K, without spin–orbit coupling. The plasma frequency is Drude's, unscreened. All electrons are taken to have one mean free path λ, which isn't calculated. Correlations that make electrons heavier are left out."], "values": {"plasma_frequency_eV": 4.47, "rms_fermi_velocity_1e5_m_per_s": 4.91, "resistivity_times_mean_free_path_1e-16_ohm_m2": 14.0, "lowest_plasma_frequency_eV": 4.22, "highest_plasma_frequency_eV": 4.59, "resistivity_times_mean_free_path_along_best_axis_1e-16_ohm_m2": 12.8, "resistivity_times_mean_free_path_along_worst_axis_1e-16_ohm_m2": 17.2}, "structure": {"cell": {"a": 4.496, "c": 11.037}, "sites": [["Ni", "2d", "1/3", "2/3", 0.1682], ["Rh", "1a", 0, 0, 0], ["Rh", "1b", 0, 0, 0.5], ["Rh", "2d", "1/3", "2/3", 0.6675], ["In", "2c", 0, 0, 0.2466], ["In", "2d", "1/3", "2/3", 0.4142], ["In", "2d", "1/3", "2/3", 0.9177]], "relaxed_in": "r²SCAN", "starting_structure": "a calculated one from the Alexandria database"}, "ground_state": {"method": "r²SCAN", "program": "dft", "energy_above_hull_meV_per_atom": 62, "magnetic_order": "none"}, "notes_on_the_results": {"notes": ["The plasma frequency is 4.59 eV in the ab plane and 4.22 along c, with a root mean square of 4.47. On their own k-mesh, these sums have 0.51 states per eV and atom at the Fermi level.", "The resistivity times λ is 12.8 × 10⁻¹⁶ Ω m² in the ab plane and 17.2 along c, with a harmonic mean of 14.0."]}, "run_times": {"this_property": ["r²SCAN single point with band energies (12 atoms, 243 k-points, bands at 60 k-points): 37 s on 4 vCPUs (Intel Xeon).", "r²SCAN single point with band energies, 4 runs (12 atoms, 243 k-points): from 9 s (bands at 119 k-points) to 21 s (bands at 320 k-points) on 16 vCPUs (AMD EPYC), summing to 55 s.", "BoltzTraP2, band interpolation and Boltzmann transport, 3 runs (12 atoms, 8 bands): from 9 s (119 irreducible k-points) to 11 s (303 irreducible k-points) on 4 vCPUs (AMD EPYC), summing to 30 s.", "Together these used 19 vCPU-minutes."]}}